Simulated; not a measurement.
{"formula": "Al2AmCl8", "space_group": "P2/c", "property": "orbital make-up of the electronic states", "method": {"name": "r²SCAN+rVV10, with Löwdin's projections of the states", "program": "our DFT code", "known_error": "In our tests on 61 crystals, our DFT code and VASP agreed within 0.05 eV on a centre and 1 point on a share nine times in ten, but another choice of orbitals often changes a share by 10 to 60% of itself, and typically moves a centre by 0.1 eV, or by 0.3 for an early metal's d and 0.7 for a metal's p."}, "notes": ["Our DFT code projects the states on free atoms' orbitals, made orthogonal by Löwdin's method, and our own script averages over energy, so counts and shares are approximate.", "A shell's centre is the mean energy of the middle 80% of its filled states, over all its element's atoms, and its marks are the means around their 10% and 90% points. Its count includes its share of the bonds, so a formally empty shell has one too.", "Energies are from the valence-band top, and states are counted down to −12 eV, or −17 for Al 3p, Am 6d and Cl 3p. A shell may have gaps between its marks, so its centre is a mean and needn't be a level. Weight in a distant band can pull a mark far out, and the centre too.", "In reality the 5f states of Am are much changed by spin–orbit coupling and by correlation, which are left out, so their figures are only a rough guide.", "The shares of the highest filled and the lowest empty state are means over any states that are degenerate with them. Those within 0.3 eV can differ, since a flatter band nearby can outweigh that state.", "The d shell of Am is wide enough to take in part of the neighbours' states, so its weight in the filled states can be too high.", "The remaining notes are on the crystal's structure and ground state.", "Nearly all the compounds of Am from which the hull is built are copies of like elements' compounds, so a missing competing phase is likelier than usual.", "In our tests against measurement, r²SCAN bound trivalent americium too weakly, by about 0.8 eV for each Am atom, and tetravalent by 0.4. So it can make americium divalent where it really isn't.", "r²SCAN puts the filled 5f levels of americium too high and the empty ones too low, so the real gap may be much wider than r²SCAN's, as it was by 1.5 to 2 eV in our tests of three dioxides.", "With spin–orbit coupling a gap in r²SCAN+rVV10 is usually too narrow, so it needn't be nearer the real one than the gap without.", "r²SCAN+rVV10 can choose the wrong magnetic order, or give one to a crystal that really has none."], "caution": "Some of these results are doubtful; see the notes after them.", "values": {"filled_shells": {"Al 3p": {"electrons_per_atom": 0.8, "centre_eV": -6.42, "lower_mark_eV": -6.9, "upper_mark_eV": -5.4}, "Am 6d": {"electrons_per_atom": 0.9, "centre_eV": -5.72, "lower_mark_eV": -7.2, "upper_mark_eV": -4.2}, "Am 5f": {"electrons_per_atom": 7.0, "centre_eV": -0.09, "lower_mark_eV": -0.1, "upper_mark_eV": 0.0}, "Cl 3p": {"electrons_per_atom": 5.4, "centre_eV": -5.33, "lower_mark_eV": -7.1, "upper_mark_eV": -4.2}}, "shares_within_0.3_eV_of_the_valence_band_top_percent": {"Am 5f": 98, "Cl 3p": 1, "the rest": 1}, "shares_within_0.3_eV_of_the_conduction_band_bottom_percent": {"Am 6d": 43, "Cl 3p": 6, "Al 3p": 3, "the rest": 48}, "shares_of_the_highest_filled_state_percent": {"Am 5f": 95, "Cl 3p": 3, "Am 6d": 1, "the rest": 1}, "shares_of_the_lowest_empty_state_percent": {"Am 6d": 29, "Cl 3p": 5, "Al 3p": 3, "the rest": 63}, "other_spins_edge_below_the_valence_band_top_eV": 3.97, "other_spins_edge_above_the_conduction_band_bottom_eV": 0.33, "top_and_bottom_have_opposite_spins": false}, "structure": {"cell": {"a": 6.673, "b": 6.924, "c": 12.782, "beta": 92.19}, "sites": [["Al", "4g", 0.1809, 0.2448, 0.4135], ["Am", "2e", 0, 0.6695, 0.25], ["Cl", "4g", 0.1248, 0.3306, 0.1184], ["Cl", "4g", 0.2648, 0.0065, 0.8271], ["Cl", "4g", 0.233, 0.1727, 0.5757], ["Cl", "4g", 0.3515, 0.4928, 0.3678]], "relaxed_in": "r²SCAN+rVV10", "starting_structure": "a guess, made by putting other elements into another crystal's structure, with its cell estimated from like compounds, by learned potentials and a fit to DFT's volumes"}, "ground_state": {"method": "r²SCAN+rVV10", "program": "our DFT code", "energy_above_hull_meV_per_atom": 1, "magnetic_order": "ferromagnetic", "kind_of_order_is_decided_in_this_method": false}, "notes_on_the_results": {"notes": ["The rest of the states lies in shells that aren't named, such as most elements' outer s, or in no orbital, as between the atoms. At the conduction-band bottom it is so large that the named shells are a poor description. Most metals' empty p shells aren't projected on, so their neighbours' counts and shares take in part of that weight.", "The remaining notes are on the crystal's structure and ground state.", "The magnetic order is undecided, since the lowest states are too close to rank with confidence.", "The gap depends on the order: in r²SCAN+rVV10 and on the same k-points, another state, with opposed spins and no net moment, has a gap that is 0.09 eV wider."]}, "run_times": {"this_property": ["Our DFT code, r²SCAN+rVV10 single point with density of states (22 atoms, 48 k-points, 360-point k-mesh for the density of states, spin-polarised): 3.0 min on 16 vCPUs (Intel Xeon)."]}}